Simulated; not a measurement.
{"formula": "Er3AlC", "space_group": "Pm-3m", "property": "Seebeck coefficient against doping and temperature", "of": {"carriers": "electrons"}, "method": {"name": "Boltzmann equation at a constant relaxation time, on HSE06's bands without spin–orbit coupling, as our own script fitted them to its levels and r²SCAN's", "program": "Our DFT code and BoltzTraP2 26.3.1", "known_error": "In our tests on five undoped semimetals at 300 K, it had the wrong sign in two, and missed the measured coefficients by 8 to 79 μV/K, while it gave another, Fe₂VAl, a false gap of about 1 eV. In later tests with our DFT code on ScAs and WSi₂, whose bands overlap by over 1 eV, it had the right signs, and missed their small coefficients by up to 7 μV/K. Our only test on a doped crystal whose bands overlap by over 0.1 eV in r²SCAN was Cu₃SbSe₄, which is really a semiconductor, and there it missed measured coefficients by up to 370 μV/K. Those tests were with spin–orbit coupling."}, "notes": ["BoltzTraP2 interpolated the bands from 251 k-points that symmetry leaves distinct, and misses further points near the edges by about 1 meV.", "Each mass is that of one parabolic band with as many electrons and the same conductivity or Seebeck coefficient. Those are of the electrons alone, and count the undoped crystal's own among them.", "While one sign of carrier conducts, the coefficient depends on how the relaxation time changes with energy, and not on its length. The second set of values has scattering in proportion to the density of states, which in doped crystals missed measurements by more, nearly always falling short, and sometimes had the wrong sign. Among undoped semimetals it had the measured sign in CoSi, NbP, NbAs, TaAs and ScAs, but on r²SCAN's bands not in Fe₂VAl.", "Doping only moves the Fermi level in the static crystal's bands, which is crude at 10²¹ per cm³. Phonon drag and polarons are left out, and whether the crystal can be so doped or so heated isn't calculated.", "The remaining notes are on the crystal's structure and ground state.", "Er is calculated as trivalent, with its 4f electrons held in the core, so their moment and levels are left out. Its PAW file is pslibrary's, regenerated with an added f projector that was set by agreement with VASP."], "caution": "Some of these results are doubtful; see the notes after them.", "values": {"net_doping_per_cm3": [1e+18, 1e+19, 1e+20, 1e+21], "seebeck_coefficient_microvolt_per_K": {"300 K": [-29, -30, -36, -23], "600 K": [-31, -32, -41, -44], "900 K": [-26, -27, -37, -62]}, "seebeck_coefficient_with_scattering_by_density_of_states_microvolt_per_K": {"300 K": [15, 14, 5, -9], "600 K": [9, 9, 5, -18], "900 K": [-3, -3, -4, -22]}, "conductivity_over_relaxation_time_1e18_per_ohm_m_s": {"300 K": [22, 22, 25, 49], "600 K": [25, 25, 27, 49], "900 K": [28, 29, 30, 50]}, "undoped_seebeck_coefficient_microvolt_per_K": {"300 K": -29, "600 K": -31, "900 K": -25}, "undoped_seebeck_coefficient_with_scattering_by_density_of_states_microvolt_per_K": {"300 K": 15, "600 K": 9, "900 K": -3}, "undoped_conductivity_over_relaxation_time_1e18_per_ohm_m_s": {"300 K": 22, "600 K": 24, "900 K": 28}, "undoped_carriers_of_each_sign_per_cm3": {"300 K": 1.2e+20, "600 K": 1.6e+20, "900 K": 2.3e+20}, "fermi_level_above_the_conduction_band_bottom_eV": {"300 K": [0.16, 0.16, 0.19, 0.38], "600 K": [0.15, 0.15, 0.18, 0.37], "900 K": [0.14, 0.15, 0.17, 0.36]}, "conductivity_mass_in_electron_masses": {"300 K": [0.24, 0.24, 0.27, 0.58], "600 K": [0.31, 0.31, 0.34, 0.59], "900 K": [0.4, 0.4, 0.41, 0.6]}, "seebeck_mass_in_electron_masses": {"300 K": [0.76, 0.77, 0.83, 0.78], "600 K": [0.75, 0.76, 0.77, 0.83], "900 K": [0.79, 0.79, 0.8, 0.88]}, "highest_power_factor_over_relaxation_time_1e10_W_per_m_K2_s": {"300 K": 3.4, "600 K": 9.5, "900 K": 19}, "doping_at_that_power_factor_per_cm3": {"300 K": 1e+20, "600 K": 1e+21, "900 K": 1e+21}, "seebeck_coefficient_at_that_power_factor_microvolt_per_K": {"300 K": -36, "600 K": -44, "900 K": -62}, "overlap_of_these_bands_eV": 0.32}, "structure": {"cell": {"a": 4.808}, "sites": [["Er", "3c", 0, 0.5, 0.5], ["Al", "1a", 0, 0, 0], ["C", "1b", 0.5, 0.5, 0.5]], "relaxed_in": "r²SCAN", "starting_structure": "a calculated one from the Materials Project"}, "ground_state": {"method": "r²SCAN", "program": "our DFT code", "energy_above_hull_meV_per_atom": 0, "magnetic_order_without_4f_moments": "none"}, "notes_on_the_results": {"notes": ["The bands are r²SCAN's, corrected by a fit to HSE06's own levels at 56 k-points. Near the edges the fit misses a point that is left out of it by about 8 meV, on average.", "The bands have an overlap of 0.32 eV, against an overlap of 0.23 eV in r²SCAN. A narrow gap or an overlap can change much with the method, and these results with it. The 4f electrons of Er are held in the core. That leaves out their moments, which would scatter the carriers, and their levels, which may lie in the gap and trap them.", "Within 0.3 eV of their bottom, the conduction bands have minima at a point near k = (0.21, 0, 0) (6 valleys). Here k is in the reciprocal axes of the conventional cell. Valleys with a barrier of under 15 meV between them count as one.", "These bands leave out spin–orbit coupling, which our DFT code can't give with the PAW files that we made to hold 4f in the core. It would change the coefficient wherever it splits or moves a band's edge. In VASP's r²SCAN, the bands have an overlap of 0.19 eV with it, and an overlap of 0.23 eV without.", "If the real crystal has a gap, even HSE06 may leave it too narrow or closed, since the structure was relaxed without one, which can move the bonds that set it.", "The undoped crystal's own electrons and holes change the coefficient by 10 μV/K or more up to 10²⁰ per cm³ at 300 K, up to 10²⁰ at 600 K and up to 10²¹ at 900 K, and the second set's often at heavier doping and lower temperature too. Those values hang on the overlap, and on giving electrons and holes the same relaxation time.", "The undoped values hang on the overlap, and the coefficient above all on the assumption that electrons and holes have the same relaxation time. At 300 and 600 K the two sets disagree even in its sign, so the bands alone don't settle it.", "The highest power factor is sought among the dopings of 10¹⁷ to 10²¹ per cm³ that give the coefficient the carriers' own sign, and leave the Fermi level within 0.5 eV of the overlap. At 600 and 900 K it is still rising at one of those limits. At 300, 600 and 900 K its coefficient is under 100 μV/K in size, so the carriers' own conduction of heat would leave a poor thermoelectric.", "The remaining notes are on the crystal's structure and ground state.", "Learned potentials relaxed some other structures of this formula and put them higher, and DFT didn't calculate them, so one may still be lower."]}, "run_times": {"this_property": ["Our DFT code, r²SCAN single point with band energies, 8 runs (5 atoms, 500 k-points): from 8 s (bands at 47 k-points) to 14 s (bands at 52 k-points) on 4 vCPUs (Intel Xeon), summing to 82 s.", "Gaussian-process model of a hybrid's correction to the bands, 3 runs: 1 to 2 s each on 4 vCPUs (Intel Xeon), summing to 5 s.", "Our DFT code, HSE06 single point with band energies, 2 runs (5 atoms, 54 k-points, light settings): 86 s (bands at 20 k-points) and 1.8 min (bands at 28 k-points) on 16 vCPUs (AMD EPYC).", "BoltzTraP2, band interpolation and Boltzmann transport (5 atoms, 8 bands, 251 irreducible k-points): 11 s on 4 vCPUs (Intel Xeon).", "BoltzTraP2, band interpolation and search for valleys (5 atoms, 8 bands, 251 irreducible k-points): 16 s on 4 vCPUs (Intel Xeon).", "Together these used 59 vCPU-minutes."]}}